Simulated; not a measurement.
{"formula": "Hf2InC", "space_group": "R3m", "property": "orbital make-up of the electronic states", "method": {"name": "r²SCAN, with Löwdin's projections of the states", "program": "our DFT code", "known_error": "In our tests on 61 crystals, our DFT code and VASP agreed within 0.05 eV on a centre and 1 point on a share nine times in ten, but another choice of orbitals often changes a share by 10 to 60% of itself, and typically moves a centre by 0.1 eV, or by 0.3 for an early metal's d and 0.7 for a metal's p."}, "notes": ["Our DFT code projects the states on free atoms' orbitals, made orthogonal by Löwdin's method, and our own script averages over energy, so counts and shares are approximate.", "A shell's centre is the mean energy of the middle 80% of its filled states, over all its element's atoms, and its marks are the means around their 10% and 90% points. Its count includes its share of the bonds, so a formally empty shell has one too.", "Energies are from the Fermi level, and states are counted down to −17 eV. A shell may have gaps between its marks, so its centre is a mean and needn't be a level. Weight in a distant band can pull a mark far out, and the centre too.", "Densities of states are of both spins, and are converged to about 5%, except beside narrow peaks and in dips. Those at the Fermi level are averaged over about 0.1 eV, so beside a steep edge they take in its tail.", "The rest of the states lies in shells that aren't named, such as most elements' outer s, or in no orbital, as between the atoms. Most metals' empty p shells aren't projected on, so their neighbours' counts and shares take in part of that weight.", "These states are calculated without spin–orbit coupling, which would split Hf 5d and In 5p."], "caution": "The crystal's structure or ground state is in some doubt; see the notes after the results.", "structure": {"cell": {"a": 3.306, "c": 22.325}, "sites": [["Hf", "3a", 0, 0, 0], ["Hf", "3a", 0, 0, 0.2238], ["In", "3a", 0, 0, 0.4455], ["C", "3a", 0, 0, 0.6133]], "relaxed_in": "r²SCAN", "starting_structure": "a calculated one from the Alexandria database"}, "values": {"filled_shells": {"Hf 5d": {"electrons_per_atom": 2.9, "centre_eV": -2.78, "lower_mark_eV": null, "upper_mark_eV": -0.6}, "In 5s": {"electrons_per_atom": 1.1, "centre_eV": -5.43, "lower_mark_eV": -8.1, "upper_mark_eV": -2.2}, "In 5p": {"electrons_per_atom": 2.2, "centre_eV": -2.63, "lower_mark_eV": -6.8, "upper_mark_eV": -0.8}, "C 2p": {"electrons_per_atom": 3.3, "centre_eV": -3.69, "lower_mark_eV": -5.3, "upper_mark_eV": -2.5}}, "states_at_the_fermi_level_per_eV_per_atom": 0.21, "mean_states_per_eV_per_atom_in_ranges_from_the_fermi_level": {"−1.5 to 0 eV": 0.5, "−0.3 to 0 eV": 0.23, "0 to 0.3 eV": 0.25, "0 to 1.5 eV": 0.31}, "shares_at_the_fermi_level_percent": {"Hf 5d": 74, "In 5p": 13, "In 5s": 4, "C 2p": 4, "the rest": 5}, "states_at_the_fermi_level_per_eV_per_atom_of_its_element": {"Hf 5d": 0.32, "In 5s": 0.032, "In 5p": 0.11, "C 2p": 0.031}}, "ground_state": {"method": "r²SCAN", "program": "our DFT code", "energy_above_hull_meV_per_atom": 29, "magnetic_order": "none"}, "notes_on_the_results": {"notes": ["Part of Hf 5d lies far down, among the s bands, which pull its lower mark down to −8.0 eV, so that isn't given as a value.", "Within 1.5 eV of the Fermi level the density of states, per eV and atom and averaged over about 0.1 eV, is highest (0.91) at −0.90 eV. It stays above half of that from −2.03 to −0.58 eV, which reaches beyond those 1.5 eV. Within 1.5 eV of the Fermi level it is lowest (0.21) at +0.05 eV.", "The remaining notes are on the crystal's structure and ground state.", "The crystal lies 29 meV per atom above another structure of this formula, one from the Materials Project in space group P6_3/mmc."]}, "run_times": {"this_property": ["Our DFT code, r²SCAN single point with density of states (4 atoms, 12×12×12 k-mesh, 23×23×23 k-mesh for the density of states): 24 s on 16 vCPUs (AMD EPYC)."]}}